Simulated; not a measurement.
{"formula": "SrAu2O4", "space_group": "I4_1/a", "property": "point defect", "of": {"defect": "interstitial H"}, "method": {"name": "r²SCAN supercell at one k-point, searched from several starting structures in PBEsol, corrected for its size, and set against HSE06's band edges", "program": "VASP 6.6.1, with our DFT code for the band edges and the permittivity, and pydefect 0.10.1 for the correction", "known_error": "This sort of defect wasn't checked systematically, but donors' levels deeper than 0.1 eV were 0.4 eV from measured ones on average, and anion vacancies' 0.6 eV; formation energies were 0.5 eV off for Schottky and Frenkel pairs, nearly all in halides, and a like calculation of neutral oxygen vacancies was 0.8 eV off."}, "notes": ["Charges from +1 to −1 were calculated, in a supercell of 70 atoms whose images lie 10.2 Å apart. There, at one mean-value k-point, away from Γ, VASP relaxed twelve defect structures with PBEsol, and then, with r²SCAN, the best at each charge that the defect held. A relaxation stops, often at its first step in the second functional, once it is predicted to gain under 4 meV more in the first or 8 meV in the second, and that gain is counted. One that runs out of steps may have up to 50 meV left. The size correction (after Kumagai and Oba) uses a static permittivity of 8.9 to 10.8 by axis.", "The remaining notes are on the crystal's structure and ground state.", "In our tests on compounds of Rh, Ir, Pd, Pt or Au with oxygen or a halogen, the gap in r²SCAN was typically 30 to 50% narrower than HSE06's, which may itself be too wide.", "With spin–orbit coupling a gap in r²SCAN is usually too narrow, so it needn't be nearer the real one than the gap without."], "caution": "Some of these results are doubtful; see the notes after them.", "values": {"host_band_gap_eV": 3.25, "stable_charges": [1, 0, -1], "transition_levels": [{"charges": "+1/0", "above_valence_band_eV": 2.4, "below_conduction_band_eV": 0.85}, {"charges": "0/-1", "above_valence_band_eV": 2.44, "below_conduction_band_eV": 0.81}], "formation_energy_with_fermi_level_at_valence_band_top_eV": {"+1": -0.17, "0": 2.23, "-1": 4.68}, "formation_energy_with_fermi_level_in_mid_gap_eV": 1.46, "growth_for_these_energies": {"chemical_potentials_from_elements_at_0_K_eV": {"H": -1.46}, "in_equilibrium_with": ["elemental Au", "solid Sr₅Au₂O₈ from the Materials Project", "solid Sr(OH)₂ from the Materials Project"]}, "unpaired_electrons": {"+1": 0, "0": 1, "-1": 0}, "capture_of_a_carrier": {"charge_before": 0, "captures": "hole", "zero_phonon_line_eV": 2.4, "relaxation_energy_eV": 0.3, "mean_phonon_energy_meV": 60, "huang_rhys_factor": 5.0, "classical_barrier_to_nonradiative_capture_eV": 3.72, "emission_peak_if_radiative_eV": 2.1, "emission_width_at_300_K_eV": 0.35}}, "structure": {"origin_choice": 2, "cell": {"a": 6.213, "c": 10.188}, "sites": [["Sr", "4a", 0, 0.25, 0.125], ["Au", "8d", 0, 0, 0.5], ["O", "16f", 0.151, 0.4692, 0.3268]], "relaxed_in": "r²SCAN", "starting_structure": "a measured one from the Crystallography Open Database"}, "ground_state": {"method": "r²SCAN", "program": "our DFT code", "energy_above_hull_meV_per_atom": 0, "magnetic_order": "none"}, "notes_on_the_results": {"notes": ["Aligned by the mean electrostatic potential, HSE06's valence-band top lies 0.92 eV below r²SCAN's, and its conduction-band bottom 0.43 eV above r²SCAN's, whose gap is 1.90 eV with the supercell's settings. These values leave out spin–orbit coupling, which narrows the ground state's gap by 0.11 eV. Unless it is said below, a deep level stays put while those edges move, so its depth changes by that edge's shift.", "At a charge of +1, it has 1 O at 0.99 Å. At a charge of 0, with one unpaired electron and 54% of the atoms' spin on two Au and one O, it has 1 O at 0.99 Å. At a charge of −1, it has 1 O at 1.04 Å.", "By these energies the crystal can't form from O₂ at 1000 K and 1 bar (−1.10 eV for O), so the growth that needs the least of that gas is taken, whether or not it is the best. From H₂ gas at 1000 K and 1 bar, whatever else that would form, H⁺ costs −0.92 eV with the Fermi level at the valence-band top.", "At a charge of 0 the defect can capture a hole from the valence-band top, which frees 2.40 eV. The atoms then move, by 1.6 amu^½ Å in mass-weighted distance, and give 0.30 eV to phonons, so the emission peaks at 2.10 eV. Of that relaxation, 0.10 eV is the correction for the cell's size, mostly for the ions' polarisation beyond it. The motion and its forces are only those within the cell. By the forces that set off that motion, the phonons' mean energy is 60 meV, and so the Huang–Rhys factor is 5.0. That makes the band 0.31 eV wide at half its height in the cold, and 0.35 eV at 300 K. The two states' parabolas cross 3.7 eV up, which is the classical barrier to capture without light. Any error in HSE06's gap passes into these energies. Stiff modes rule the phonons' mean energy, so the Huang–Rhys factor is a lower bound. In our tests in GaN, this method's emission peaks were 0.15 to 0.9 eV too low.", "H is bonded at −1 as it is at +1, so it isn't a hydride there, and the two electrons are on the host.", "Steam and hydrogen's other gaseous compounds are counted only as solids at 0 K, so in a crystal that hydrogen reduces easily the true formation energy is higher. With the Fermi level less than 0.17 eV above the valence-band top its energy is below zero, so it would form until it had pushed the Fermi level back.", "The charge 0 is stable by only 0.02 eV, which is within this method's error, so it may not be stable at all. Only its likeliest places were calculated, so a lower one may have been missed. Only the nearest neighbours are listed, so longer bonds may be left out. HSE06 often makes so wide a gap too narrow, by a few tenths of an eV or, in the widest, by over 2 eV, so levels may lie further from one edge or both than is given, and one just inside the true gap may be missed. The edges' error also passes into the formation energies of charged states, and of those with a shallow or localised carrier."]}, "run_times": {"this_property": ["Our DFT code, r²SCAN single point (14 atoms, 4×4×4 k-mesh): 8 s on 4 vCPUs (AMD EPYC).", "Our DFT code, HSE06 single point with band energies (14 atoms, 4×4×4 k-mesh, bands at 2 k-points): 44 s on 16 vCPUs (AMD EPYC).", "Our DFT code, r²SCAN single point with band energies (14 atoms, 5×5×5 k-mesh, bands at 4 k-points): 10 s on 4 vCPUs (AMD EPYC).", "Our DFT code, r²SCAN DFPT Γ-point phonons, permittivity and Born charges with their ground state (14 atoms, 75 k-points, further k-points of its own for the field's response): 20 s on 16 vCPUs (AMD EPYC).", "pydefect, finite-size charge corrections, 14 runs: 2 to 3 s each on 4 vCPUs (AMD EPYC), summing to 29 s.", "Its runs, timed or not, include those on the perfect crystal, and any on an element, but not those behind its hull of competing phases."]}}